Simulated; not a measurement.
{"series": "Ir(C2H4)2(Cp)* → Ir(C2H4)2* + (Cp)* (Cp is cyclopentadienyl, C5H5), on the clean faces of conductors", "what_changes": "the face", "about": "These values are gathered from the members' own records, and the series may have further members that aren't given here. A pair of members is compared in the methods that have both. The methods disagree on it if two put it in opposite orders, each by more than any stated margin, and it's otherwise too close to tell if one is within that margin. Signs are counted likewise. A percentage is null where the mean size is within the margin. Agreement between methods doesn't show that they're right.", "quantities": [{"quantity": "the reaction's energy, in eV", "methods_and_checks": ["Plane-wave PAW DFT. rev-vdW-DF2 made the structures and vibrations, from starts that learned potentials proposed, and r²SCAN+rVV10, optB88-vdW and RPBE are single points on those structures. optB88-vdW is close kin to rev-vdW-DF2, so their agreement shows little, and RPBE has no dispersion, so it binds large fragments too weakly. A star marks what is adsorbed. Each fragment is alone in its cell on a clean face, where a film that grows is crowded and rough. Energies are electronic, with no zero-point energy unless they say so. Against 9 binding energies of H, O and small molecules on Ru, Rh and Ir, derived from measurements, the mean absolute error was 0.33 eV (29% of the mean size) in rev-vdW-DF2, 0.49 (43%) in r²SCAN+rVV10, 0.33 (29%) in optB88-vdW and 0.29 (25%) in RPBE. In rev-vdW-DF2, all of them were too strong. RPBE's error is mostly that of NH₃ and two alkanes, which it binds too weakly or not at all. In rev-vdW-DF2, 7 differences between them of over 0.2 eV (0.61 on average) were 25% off, and 100% had the right sign. So rev-vdW-DF2 missed our pass mark (0.2 eV and 25%, with differences under 50% off and 85% right in sign). Trends between faces are barely tested. No measured case had a halogen, a precursor or a large ligand, or was on Mo or a compound. In all 26 whole reactions that were checked against tabulated enthalpies (of metal halides, carbonyls and RuO₄), all four methods put the way from the gaseous precursor to the film too far uphill, by a mean 1.6 to 1.9 eV a molecule (47% to 57% of the mean size). Their spread doesn't show this error, and how it's shared among the steps is unknown."], "members": [{"member": "Ir(100)", "note": "Ir(C2H4)2(Cp)* is taken as it lands from the gas, with no full bond from its Ir to the slab. A form with one may be much lower, and may be the one in which it lands on another face. Ir(C2H4)2* is 0.21 eV higher in rev-vdW-DF2 in the lowest pose found with no bond past the usual limit.", "rev-vdW-DF2": -4.13, "r²SCAN+rVV10": -4.46, "optB88-vdW": -4.04, "RPBE": -3.4}, {"member": "Ir(111)", "note": "Ir(C2H4)2(Cp)* is taken as it lands from the gas, with no full bond from its Ir to the slab. A form with one may be much lower, and may be the one in which it lands on another face.", "rev-vdW-DF2": -2.73, "r²SCAN+rVV10": -3.06, "optB88-vdW": -2.58, "RPBE": -1.78}, {"member": "Ir(211)", "note": "Ir(C2H4)2(Cp)* has a ring that lies on the slab, and holds its Ir by only one carbon, so it's well on the way to splitting.", "rev-vdW-DF2": -0.82, "r²SCAN+rVV10": -0.85, "optB88-vdW": -0.8, "RPBE": -1.01}, {"member": "IrAl(110)", "note": "Ir(C2H4)2(Cp)* is taken as it lands from the gas, with no full bond from its Ir to the slab. A form with one may be much lower, and may be the one in which it lands on another face.", "rev-vdW-DF2": -1.97, "r²SCAN+rVV10": -2.16, "optB88-vdW": -1.89, "RPBE": -1.17}, {"member": "IrSi(011)", "rev-vdW-DF2": -1.25, "r²SCAN+rVV10": -1.41, "optB88-vdW": -1.27, "RPBE": -1.68}], "agreement": {"margin": 0.05, "all methods but RPBE": {"on_each_member's_sign": {"agree": 5, "disagree": 0}, "on_each_pair's_order": {"agree": 10, "disagree": 0}}, "all methods": {"on_each_member's_sign": {"agree": 5, "disagree": 0}, "on_each_pair's_order": {"agree": 9, "disagree": 1}}, "r²SCAN+rVV10 against rev-vdW-DF2": {"on_each_member's_sign": {"agree": 5, "disagree": 0}, "on_each_pair's_order": {"agree": 10, "disagree": 0}, "mean_difference": -0.208, "mean_absolute_difference_as_percent_of_the_mean_size": 9.5, "mean_absolute_difference_in_changes_between_members_as_percent_of_their_mean_size": 9.5}, "optB88-vdW against rev-vdW-DF2": {"on_each_member's_sign": {"agree": 5, "disagree": 0}, "on_each_pair's_order": {"agree": 10, "disagree": 0}, "mean_difference": 0.064, "mean_absolute_difference_as_percent_of_the_mean_size": 3.3, "mean_absolute_difference_in_changes_between_members_as_percent_of_their_mean_size": 5.1}, "RPBE against rev-vdW-DF2": {"on_each_member's_sign": {"agree": 5, "disagree": 0}, "on_each_pair's_order": {"agree": 9, "disagree": 1}, "mean_difference": 0.372, "mean_absolute_difference_as_percent_of_the_mean_size": 28.4, "mean_absolute_difference_in_changes_between_members_as_percent_of_their_mean_size": 46.3}}}, {"quantity": "the barrier, as the rise from the reactants to the highest of them, the top and the products, in eV", "methods_and_checks": ["Plane-wave PAW DFT. rev-vdW-DF2 made the structures and vibrations, from starts that learned potentials proposed, and r²SCAN+rVV10, optB88-vdW and RPBE are single points on those structures. optB88-vdW is close kin to rev-vdW-DF2, so their agreement shows little, and RPBE has no dispersion, so it binds large fragments too weakly. A star marks what is adsorbed. Each fragment is alone in its cell on a clean face, where a film that grows is crowded and rough. Energies are electronic, with no zero-point energy unless they say so. Against 15 barriers of small molecules on Ru, Rh, Ir and NiAl, derived from measurements (three are those of functionals that match molecular beams, one of them RPBE), the mean absolute error was 0.41 eV (46% of the mean size) in rev-vdW-DF2, 0.50 (55%) in r²SCAN+rVV10, 0.35 (39%) in optB88-vdW and 0.16 (18%) in RPBE. On average rev-vdW-DF2 put the 7 from the gas 0.56 eV (77%) too low, the 5 splittings on the surface 0.29 eV (31%) too low and the 3 recombinations 0.28 eV (22%) too high. In rev-vdW-DF2, 29 differences between them of over 0.2 eV (0.87 on average) were 58% off, and 86% had the right sign. So rev-vdW-DF2 missed our pass mark (0.2 eV and 25%, with differences under 50% off and 85% right in sign). RPBE met it. Trends between faces are barely tested. No measured case had a halogen, a precursor or a large ligand, or was on Mo or a silicide. In all 26 whole reactions that were checked against tabulated enthalpies (of metal halides, carbonyls and RuO₄), all four methods put the way from the gaseous precursor to the film too far uphill, by a mean 1.6 to 1.9 eV a molecule (47% to 57% of the mean size). Their spread doesn't show this error, and how it's shared among the steps is unknown."], "members": [{"member": "Ir(100)", "note": "The reactants are still whole on both sides of this saddle, so it only changes how they're bound. Ir(C2H4)2(Cp)* is taken as it lands from the gas, with no full bond from its Ir to the slab. A form with one may be much lower, and may be the one in which it lands on another face. Ir(C2H4)2* is 0.21 eV higher in rev-vdW-DF2 in the lowest pose found with no bond past the usual limit.", "rev-vdW-DF2": 0.2, "r²SCAN+rVV10": 0.2, "optB88-vdW": 0.2, "RPBE": 0.18}, {"member": "Ir(111)", "note": "On the lowest proposed path DFT couldn't converge this step's saddle, so the barrier is only an estimate, which may be too high or too low. Ir(C2H4)2(Cp)* is taken as it lands from the gas, with no full bond from its Ir to the slab. A form with one may be much lower, and may be the one in which it lands on another face. ", "rev-vdW-DF2": 0.56, "r²SCAN+rVV10": 0.61, "optB88-vdW": 0.62, "RPBE": 0.76}, {"member": "Ir(211)", "note": "Ir(C2H4)2(Cp)* has a ring that lies on the slab, and holds its Ir by only one carbon, so it's well on the way to splitting. On a rigid slab the saddle has no imaginary mode, so its lowest one is left out of the rates. On PET-MAD the molecule broke as it landed in 14 of 112 tries, so it probably also has a faster way to split than this one.", "rev-vdW-DF2": 0.01, "r²SCAN+rVV10": 0.01, "optB88-vdW": 0.03, "RPBE": 0.02}, {"member": "IrAl(110)", "note": "On the lowest proposed path DFT couldn't converge this step's saddle, so the barrier is only an estimate, which may be too high or too low. Ir(C2H4)2(Cp)* is taken as it lands from the gas, with no full bond from its Ir to the slab. A form with one may be much lower, and may be the one in which it lands on another face. ", "rev-vdW-DF2": 1.47, "r²SCAN+rVV10": 1.4, "optB88-vdW": 1.57, "RPBE": 2.26}, {"member": "IrSi(011)", "rev-vdW-DF2": 0.85, "r²SCAN+rVV10": 1.09, "optB88-vdW": 0.62, "RPBE": 0.49}], "agreement": {"margin": 0.05, "all methods but RPBE": {"on_each_member's_sign": {"agree": 4, "disagree": 0, "too_close_to_tell": 1}, "on_each_pair's_order": {"agree": 9, "disagree": 0, "too_close_to_tell": 1}}, "all methods": {"on_each_member's_sign": {"agree": 4, "disagree": 0, "too_close_to_tell": 1}, "on_each_pair's_order": {"agree": 9, "disagree": 1}}, "r²SCAN+rVV10 against rev-vdW-DF2": {"on_each_member's_sign": {"agree": 4, "disagree": 0, "too_close_to_tell": 1}, "on_each_pair's_order": {"agree": 10, "disagree": 0}, "mean_difference": 0.044, "mean_absolute_difference_as_percent_of_the_mean_size": 11.7, "mean_absolute_difference_in_changes_between_members_as_percent_of_their_mean_size": 18.8}, "optB88-vdW against rev-vdW-DF2": {"on_each_member's_sign": {"agree": 4, "disagree": 0, "too_close_to_tell": 1}, "on_each_pair's_order": {"agree": 9, "disagree": 0, "too_close_to_tell": 1}, "mean_difference": -0.01, "mean_absolute_difference_as_percent_of_the_mean_size": 13.3, "mean_absolute_difference_in_changes_between_members_as_percent_of_their_mean_size": 20.2}, "RPBE against rev-vdW-DF2": {"on_each_member's_sign": {"agree": 4, "disagree": 0, "too_close_to_tell": 1}, "on_each_pair's_order": {"agree": 9, "disagree": 1}, "mean_difference": 0.124, "mean_absolute_difference_as_percent_of_the_mean_size": 44.7, "mean_absolute_difference_in_changes_between_members_as_percent_of_their_mean_size": 70.6}}}]}